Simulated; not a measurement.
{"formula": "LiPuBr4", "space_group": "P2/m", "property": "magnetic ground state among collinear orders", "method": {"name": "r²SCAN+rVV10", "program": "dft", "known_error": "On compounds of Ce, Yb and the actinides in our tests, it told rightly whether a magnet has a net moment or is an antiferromagnet in 29 of 41, and gave moments to 30 of 43 that have no magnetic order."}, "notes": ["The moments are spins alone, and a site's is that within a sphere whose radius is about 0.4 of its atom's shortest bond.", "The values with spin–orbit coupling rest on a further run, with no atom moved and the spins started along c. All the others leave it out. A small change in an actinide's spin doesn't show that the coupling matters little.", "A partly filled 5f shell has several states in r²SCAN, and a calculation can end in one that is up to 0.1 eV per atom above the lowest, with another gap and another ranking of the magnetic orders.", "The moments on plutonium are the spins alone, without the orbital moment, which opposes the spin and is usually as large or larger. The real moments on plutonium, and their order, may be quite different, or they may vanish. With five 5f electrons plutonium's real moment is about 1 μB at most, and with six it is zero, so a larger spin here doesn't mean a larger real moment.", "r²SCAN puts the filled 5f levels of plutonium too high and the empty ones too low, so the real gap may be much wider than r²SCAN's, as it was by 1.5 to 2 eV in our tests of three dioxides.", "With spin–orbit coupling a gap in r²SCAN+rVV10 is usually too narrow, so it needn't be nearer the real one than the gap without."], "caution": "Some of these results are doubtful; see the notes after them.", "structure": {"cell": {"a": 6.244, "b": 4.226, "c": 6.906, "beta": 92.13}, "sites": [["Li", "1a", 0, 0, 0], ["Pu", "1f", 0, 0.5, 0.5], ["Br", "2m", 0.2568, 0, 0.6785], ["Br", "2n", 0.2403, 0.5, 0.1632]], "relaxed_in": "r²SCAN+rVV10", "starting_structure": "a calculated one from the Alexandria database"}, "values": {"magnetic_order": "antiferromagnetic", "kind_of_order_is_decided_in_this_method": true, "net_moment_μB_per_formula_unit": 0.0, "site_moments_μB": {"Pu": [4.77, -4.77]}, "with_spin_orbit": {"sizes_of_spin_moments_μB": {"Pu": 4.6}}, "without_it_on_the_same_k_points": {"sizes_of_spin_moments_μB": {"Pu": 4.77}}, "list_of_orders": [{"order": "the ground state's order (spins opposed in all of the Pu–Pu pairs at 4.23 Å, all at 6.24 Å and none at 6.91 Å)", "energy_meV_per_magnetic_atom": -1.3}, {"order": "spins opposed in all of the Pu–Pu pairs at 4.23 Å, none at 6.24 Å and all at 6.91 Å", "energy_meV_per_magnetic_atom": -1.3}, {"order": "spins opposed in all of the Pu–Pu pairs at 4.23 Å, all at 6.24 Å and all at 6.91 Å", "energy_meV_per_magnetic_atom": -1.3}, {"order": "spins opposed in all of the Pu–Pu pairs at 4.23 Å, none at 6.24 Å and none at 6.91 Å", "energy_meV_per_magnetic_atom": -1.1}, {"order": "parallel spins", "energy_meV_per_magnetic_atom": 0}]}, "ground_state": {"method": "r²SCAN+rVV10", "program": "dft", "energy_above_hull_meV_per_atom": 51}, "notes_on_the_results": {"notes": ["By their coarse meshes of k-points, the list's energies can be several meV off.", "Spins are opposed in all of the Pu–Pu pairs at 4.23 Å. The spins form alternating (110) layers, 3.5 Å apart.", "This is the lowest state found from 12 collinear starts. The list's distances and energies, per Pu, are from rougher runs with fewer k-points, on the structure relaxed from parallel spins. With the full k-points, and relaxed only where that promised a gain, this state lies 1.0 meV per Pu below parallel spins. Relaxing this order promised next to no gain, so its structure is the one to which the parallel start relaxed. The list leaves out further states, from −0.3 up."]}}